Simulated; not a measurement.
{"formula": "ZrTiBi", "space_group": "I4/mmm", "property": "a calculation that gave no result", "of": {"calculation": "the spins' linear response", "settings": {"transition": "Néel", "functional": "r2SCAN"}}, "method": {"name": "the spins' linear response, for the crystal as relaxed in r²SCAN", "program": "dft"}, "caution": "The crystal's structure or ground state is in some doubt; see the notes after the results.", "structure": {"cell": {"a": 4.101, "c": 15.692}, "sites": [["Zr", "4e", 0, 0, 0.1757], ["Ti", "4c", 0, 0.5, 0], ["Bi", "4e", 0, 0, 0.367]], "relaxed_in": "r²SCAN", "starting_structure": "a calculated one from the Open Quantum Materials Database"}, "ground_state": {"method": "r²SCAN", "program": "dft", "energy_above_hull_meV_per_atom": 9, "magnetic_order": "antiferromagnetic"}, "notes_on_the_results": {"notes": ["The calculation in r²SCAN gave no ordering temperature. The response couldn't be completed, as happens where a moment dies on the finer mesh or the state is unstable, so there are no values.", "The remaining notes are on the crystal's structure and ground state.", "Only some starts reach its moments, and DFT often gives such a metal moments that the real one lacks, so this one's may not be real.", "In its magnetic order, a distortion strains the crystal by up to 0.4%, which is averaged out in the structure that is given."]}, "run_times": {"this_calculation": ["r²SCAN single point (12 atoms, 75 k-points, spin-polarised, light settings): 20 s on 4 vCPUs (AMD EPYC).", "r²SCAN single point with exchange couplings, stopped by an error (12 atoms, 540 k-points, spin-polarised): 3.2 min on 16 vCPUs (AMD EPYC).", "Together these used 53 vCPU-minutes."]}}